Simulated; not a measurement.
{"formula": "ZnCoO(PO4)", "space_group": "P-1", "property": "electric field gradients and quadrupole couplings", "method": {"name": "r²SCAN+U (U = 2.3 eV on Co)", "program": "dft", "known_error": "In our tests on 74 crystals, none a known magnet or with a U, 83 quadrupole couplings lay typically 10% from the measured ones, but small ones can be far off, and in four salts with nearly degenerate d orbitals Fe's Mössbauer splittings were mostly 1.6 to 3 times too large."}, "notes": ["The gradients are for atoms at rest. Vzz is the tensor's principal value of largest size. A coupling is the size of eQVzz/h, for the isotope's tabulated quadrupole moment Q (Stone, IAEA, INDC(NDS)-0833, 2021). A site's number counts its element's sites in the structure's order.", "The gradients are those of the magnetic state, whose order, uneven filling of the orbitals or slight distortion can give a site a gradient or an asymmetry that the structure's symmetry forbids. Where it makes a site's atoms differ, the largest is given. An NQR line leaves out the hyperfine field of that order, which would split it.", "The remaining notes are on the crystal's structure and ground state.", "In our tests on oxides, the gap in r²SCAN with a U missed measured ones by 0.5 eV on average, and was about as often too wide as too narrow.", "r²SCAN+U can choose the wrong magnetic order, or give one to a crystal that really has none."], "caution": "Some of these results are doubtful; see the notes after them.", "values": {"sites": {"Zn": {"Vzz_1e21_V_per_m2": -7.14, "asymmetry": 0.78, "isotope": "67Zn", "quadrupole_coupling_size_MHz": 21.1, "highest_NQR_line_MHz": 5.78}, "Co1": {"Vzz_1e21_V_per_m2": -7.79, "asymmetry": 0.67, "Vzz_axis": "towards a neighbouring O", "isotope": "59Co", "quadrupole_coupling_size_MHz": 79.1, "highest_NQR_line_MHz": 16.1}, "Co2": {"Vzz_1e21_V_per_m2": 4.66, "asymmetry": 0.31, "Vzz_axis": "towards a neighbouring O", "isotope": "59Co", "quadrupole_coupling_size_MHz": 47.3, "highest_NQR_line_MHz": 10.0}, "P": {"Vzz_1e21_V_per_m2": -2.06, "asymmetry": 0.46}, "O1": {"Vzz_1e21_V_per_m2": 8.33, "asymmetry": 0.68, "isotope": "17O", "quadrupole_coupling_size_MHz": 5.16, "highest_NQR_line_MHz": 1.44}, "O2": {"Vzz_1e21_V_per_m2": -4.81, "asymmetry": 0.26, "isotope": "17O", "quadrupole_coupling_size_MHz": 2.98, "highest_NQR_line_MHz": 0.881}, "O3": {"Vzz_1e21_V_per_m2": 9.52, "asymmetry": 0.56, "isotope": "17O", "quadrupole_coupling_size_MHz": 5.89, "highest_NQR_line_MHz": 1.68}, "O4": {"Vzz_1e21_V_per_m2": -9.3, "asymmetry": 0.85, "isotope": "17O", "quadrupole_coupling_size_MHz": 5.76, "highest_NQR_line_MHz": 1.56}, "O5": {"Vzz_1e21_V_per_m2": 9.5, "asymmetry": 0.12, "isotope": "17O", "quadrupole_coupling_size_MHz": 5.88, "highest_NQR_line_MHz": 1.76}}}, "structure": {"cell": {"a": 5.136, "b": 5.484, "c": 6.833, "alpha": 105.14, "beta": 106.13, "gamma": 100.36}, "sites": [["Zn", "2i", 0.2722, 0.6546, 0.2648], ["Co", "1a", 0, 0, 0], ["Co", "1b", 0, 0, 0.5], ["P", "2i", 0.3277, 0.6402, 0.7603], ["O", "2i", 0.0912, 0.638, 0.8634], ["O", "2i", 0.1086, 0.9468, 0.262], ["O", "2i", 0.2603, 0.7662, 0.5825], ["O", "2i", 0.3356, 0.3528, 0.6562], ["O", "2i", 0.3888, 0.2264, 0.0645]], "relaxed_in": "r²SCAN+U (U = 2.3 eV on Co)", "starting_structure": "a calculated one from the Materials Project"}, "ground_state": {"method": "r²SCAN+U", "program": "dft", "energy_above_hull_meV_per_atom": 49, "magnetic_order": "antiferromagnetic", "kind_of_order_is_decided_in_this_method": false}, "notes_on_the_results": {"notes": ["By Löwdin's projections, Co1's d orbitals hold 6.85 electrons, and dxy + dx²−y² − (dxz + dyz)/2 − dz² is −0.35, with z along the axis of Vzz; Co2's d orbitals hold 6.87 electrons, and dxy + dx²−y² − (dxz + dyz)/2 − dz² is +0.59, with z along the axis of Vzz. These counts move charge from anions to cations, so they compare only between sites with like neighbours, and to about 0.03 electron. A positive imbalance makes Vzz more positive, but uneven p orbitals, which aren't counted, often outweigh it.", "Where the asymmetry is near 1, Vzz's sign and axis say little.", "The remaining notes are on the crystal's structure and ground state.", "The crystal's relaxation began in space group P1 with 16 atoms in the primitive cell, and ended within 0.03 Å of the higher symmetry of space group P-1.", "The electrons with a U may settle in several states, and this is the lowest that a search found in this cell."]}, "run_times": {"this_property": ["r²SCAN+U single point with electric field gradients (32 atoms, 120 k-points, spin-polarised): 90 s on 16 vCPUs (AMD EPYC).", "r²SCAN+U single point (32 atoms, 120 k-points, spin-polarised): 1.8 min on 16 vCPUs (AMD EPYC).", "Together these used 52 vCPU-minutes."]}}